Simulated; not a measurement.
{"material": "Immm Ti₃B₄(001) on Fm-3m InTe(100)", "family": "joints between two conductors", "design": {"substrate": "InTe", "film": "Ti3B4", "fit": 1}, "method": "One abrupt interface between two stoichiometric slabs in vacuum, at 0 K, with the film strained to the substrate. Indices are on the axes of each space group's standard setting. Each crystal was relaxed beforehand in r²SCAN+rVV10 in VASP. The learned potential PET-MAD ranked its faces and endings, and with D3 chose the arrangement, and but for magnetic metals and some other magnets set the film's thinning and inner displacements and each slab's far face, which DFT holds as they are. r²SCAN+rVV10 in our DFT code (PAW, 480 eV, dipole correction) relaxed up to 6 Å on each side of the interface, and the same atoms of each slab alone, for up to three pairs of endings. The values are those of the pair with the highest work of separation less the cost of its two cuts, which is the potential's less what the bare slabs gain in DFT.", "check_against_measurements": {"summary": "The works were compared with published values for 30 pairs. The 6 pairs of solid elements, whose values rest on estimated surface energies, were 0.27 J/m² off (root mean square), but the 24 of a metal on a carbide, nitride or boride, mostly measured as liquid drops and then raised by 28% (the median by which the solid metals' calculated surface energies exceed their liquids' measured surface tensions), were 1.3 J/m² too high on average, and their differences hardly beat predicting none (1.15 against 1.26 J/m²). The work functions of 41 faces, nearly all of elements, were 0.31 eV off, and 0.11 eV too low on average. Works between other compounds, and the distance, are unchecked. About a fifth of the library was added after this comparison: most of its magnets, ordered alloys and semimetals, every crystal of over 24 atoms, and those with Pr, Nd or a noble gas.", "properties": {"work of separation": {"bar": "missed, with an error in a change of 1.18 J/m², against a bar of 0.45 and 1.44 for predicting no change", "least_change_taken_as_resolved": "1.45 J/m²"}, "contact potential": {"bar": "missed, with an error in a change of 0.41 eV, against a bar of 0.30 and 0.82 for predicting no change", "least_change_taken_as_resolved": "0.45 eV"}}}, "warnings": ["Nothing tests how far the two crystals would react in time, or whether this interface could be grown. Other faces, endings or oxygen contents can give very different values."], "caution": "Some of these results are doubtful; see the notes after them.", "substrate": {"formula": "InTe", "space_group": "Fm-3m", "lattice_lengths_A": [6.197, 6.197, 6.197], "face": "(100)", "cells_in_the_ending": 1, "outer_planes_before_relaxing": "InTe, InTe at 3.1 Å", "on_the_relaxed_bare_face": "each element's outermost atom lies at a depth of 0.0 Å for Te and 0.3 Å for In", "bare_work_function_eV": 4.47}, "film": {"formula": "Ti3B4", "space_group": "Immm", "lattice_lengths_A": [3.033, 3.254, 13.715], "face": "(001)", "cells_in_the_ending": 1, "outer_planes_before_relaxing": "Ti, B at 0.7 Å, B at 1.7 Å, Ti at 2.5 Å", "on_the_relaxed_bare_face": "each element's outermost atom lies at a depth of 0.0 Å for Ti and 0.8 Å for B", "note": "The lattice lengths are the unstrained crystal's, and the bare levels the strained film's.", "bare_work_function_eV": 4.01}, "fit": "2 cells of Ti₃B₄(001) on 1 of InTe(100), with [1-10] along [011], in 19.2 Å² and 36 atoms; the film is strained by +2.2% and −4.8% in the plane and +1.4% along its normal", "values": {"work_of_separation_J_per_m2": 2.18, "shortest_distance_across_A": 2.88, "contact_potential_eV": -0.45}, "standard_errors": {}, "definitions": {"work_of_separation_J_per_m2": "The energy to part the interface into two relaxed slabs, with the film still strained.", "shortest_distance_across_A": "The shortest distance between an atom of the substrate and one of the film.", "contact_potential_eV": "The film's work function less the substrate's, on the bare faces that join."}, "search": ["the learned potential PET-MAD, with D3's dispersion, relaxed 32 placings, and has a work of separation of 2.55 J/m² for this one", "InTe ends, before relaxing and in one cell of its face, in InTe, InTe at 3.1 Å", "Ti₃B₄ ends, before relaxing and in one cell of its face, in Ti, B at 0.7 Å, B at 1.7 Å, Ti at 2.5 Å"], "other_endings": [], "bonding": "shortest distance across 2.88 Å (Ti–Te, the film's atom first); contacts within 1.17 times their covalent radii and 0.7 Å of both atoms' shortest: Ti–Te 10.4 per nm² at 2.88 Å, Ti–In 10.4 per nm² at 2.96–2.97 Å", "structure": {"cell_A": [[4.382, 0.0, 0.0], [0.0, 4.382, 0.0], [0.0, 0.0, 38.4]], "symbols": "In Te In Te In Te In Te Ti B B Ti B B Ti Ti B B Ti B B Ti Ti B B Ti B B Ti Ti B B Ti B B Ti", "substrate_atoms": 8, "positions_from_the_learned_potential_A": [[2.19, 2.18, 7.51], [4.38, 4.38, 7.22], [0.0, 4.38, 10.33], [2.19, 2.19, 10.52], [2.2, 2.21, 13.56], [0.0, 0.03, 13.72], [0.05, 4.35, 16.59], [2.2, 2.21, 16.7], [1.04, 3.38, 31.18], [1.04, 1.18, 30.44], [2.14, 2.28, 29.52], [4.33, 2.28, 28.64], [2.14, 2.28, 27.75], [3.23, 3.38, 26.83], [3.23, 1.19, 26.06], [1.04, 1.19, 24.3], [1.04, 3.38, 23.52], [4.33, 2.28, 22.61], [4.33, 0.09, 21.72], [4.33, 2.28, 20.82], [3.23, 1.19, 19.97], [3.22, 3.37, 19.12], [3.23, 1.19, 31.18], [3.23, 3.38, 30.44], [4.33, 0.09, 29.52], [2.14, 0.09, 28.64], [4.33, 0.09, 27.75], [1.04, 1.19, 26.83], [1.04, 3.38, 26.06], [3.23, 3.38, 24.3], [3.23, 1.19, 23.52], [2.14, 0.09, 22.61], [2.14, 2.28, 21.73], [2.14, 0.09, 20.82], [1.04, 3.38, 19.97], [1.05, 1.19, 19.12]], "relaxed_positions_A": [[2.19, 2.18, 7.51], [4.38, 4.38, 7.22], [0.0, 4.38, 10.33], [2.19, 2.19, 10.52], [2.18, 2.23, 13.61], [-0.01, 0.05, 13.73], [0.02, 4.39, 16.65], [2.18, 2.23, 16.76], [1.04, 3.37, 31.23], [1.04, 1.18, 30.49], [2.14, 2.27, 29.58], [4.33, 2.28, 28.69], [2.14, 2.28, 27.8], [3.24, 3.37, 26.89], [3.23, 1.18, 26.12], [1.04, 1.18, 24.35], [1.04, 3.37, 23.57], [4.33, 2.28, 22.66], [4.33, 0.08, 21.76], [4.33, 2.28, 20.88], [3.24, 1.18, 20.02], [3.24, 3.37, 19.18], [3.23, 1.18, 31.23], [3.24, 3.37, 30.49], [4.33, 0.08, 29.58], [2.14, 0.08, 28.69], [4.33, 0.09, 27.8], [1.04, 1.18, 26.89], [1.04, 3.37, 26.12], [3.24, 3.37, 24.35], [3.24, 1.18, 23.57], [2.14, 0.09, 22.66], [2.14, 2.28, 21.75], [2.14, 0.09, 20.88], [1.04, 3.38, 20.02], [1.04, 1.18, 19.18]], "largest_force_eV_per_A": 0.026}, "notes_on_the_results": {"warnings": ["In the joined cell, through much of the slab of InTe, some distances between neighbours have changed by about 0.3 Å beyond any strain, so it may no longer have the structure that is named."]}, "run_times": ["structure search with the learned potential PET-MAD and D3 (36 atoms): 93 s on 16 vCPUs (AMD EPYC).", "r²SCAN+rVV10 relaxation of a slab in our DFT code, 3 runs (8 to 36 atoms): 21 to 97 s each on 16 vCPUs (Intel Xeon).", "r²SCAN+rVV10 single point of a slab in our DFT code, 2 runs (8 to 36 atoms): 17 to 108 s each on 16 vCPUs (Intel Xeon).", "r²SCAN+rVV10 single point of a slab in our DFT code (28 atoms): 55 s on 16 vCPUs (Intel Xeon)."]}